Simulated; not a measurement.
{"formula": "K4BaSi3O9", "space_group": "Ama2", "property": "Raman spectrum", "method": {"name": "harmonic modes at Γ, from force constants, Born charges and Raman tensors by perturbation theory in r²SCAN, with Placzek's formula for a powder's areas at 532 nm and 300 K, off resonance", "program": "The DFT code, with our own scripts for the modes, their symmetries and their areas", "known_error": "In our tests on 40 insulators, half of 110 measured Raman lines were met within 1.4%, and nine in ten within 7%; the line of largest area was the one that is measured strongest in 8 of 10 crystals (whose spectra we took from memory), and no efficiency was set against a measured one."}, "notes": ["Strongest means of largest area. Widths aren't calculated, and a narrow line may stand taller.", "Only a few kinds of bond are examined in naming a mode's motion, so it may also stretch others.", "Stability away from Γ wasn't calculated.", "The remaining notes are on the crystal's structure and ground state.", "The gap in r²SCAN is typically 20 to 30% too narrow, by our tests."], "caution": "Some of these results are doubtful; see the notes after them.", "structure": {"cell": {"a": 11.141, "b": 8.117, "c": 11.974}, "sites": [["K", "4a", 0, 0, 0], ["K", "4a", 0, 0, 0.4725], ["K", "4b", 0.25, 0.0496, 0.6876], ["K", "4b", 0.25, 0.2422, 0.9696], ["Ba", "4b", 0.25, 0.0033, 0.2255], ["Si", "4b", 0.25, 0.2725, 0.4274], ["Si", "8c", 0.0266, 0.3028, 0.246], ["O", "4a", 0, 0, 0.7172], ["O", "4b", 0.25, 0.0814, 0.4619], ["O", "4b", 0.25, 0.4079, 0.5235], ["O", "8c", 0.0856, 0.2248, 0.1362], ["O", "8c", 0.0923, 0.2782, 0.7971], ["O", "8c", 0.132, 0.3065, 0.3452]], "relaxed_in": "r²SCAN", "starting_structure": "a calculated one from the Materials Project"}, "values": {"lines_allowed_by_symmetry": 99, "strongest_line_cm-1": 964, "strongest_line_percent_of_area": 32, "strongest_line_efficiency_1e-9_per_cm_per_sr": 27, "total_efficiency_1e-9_per_cm_per_sr": 83, "lines": [{"frequency_cm-1": 15, "symmetry": "A2", "area_percent_of_strongest": null, "kinetic_energy_and_motion": "O 46%, Ba 33%, K 19%"}, {"frequency_cm-1": 41, "symmetry": "B1", "area_percent_of_strongest": null, "kinetic_energy_and_motion": "O 63%, K 34%"}, {"frequency_cm-1": 55, "symmetry": "B1", "area_percent_of_strongest": "<1", "kinetic_energy_and_motion": "O 52%, K 44%"}, {"frequency_cm-1": 55, "symmetry": "A1", "area_percent_of_strongest": 13, "kinetic_energy_and_motion": "O 46%, K 32%, Ba 18%"}, {"frequency_cm-1": 67, "symmetry": "B2", "area_percent_of_strongest": 3, "kinetic_energy_and_motion": "K 61%, Ba 23%"}, {"frequency_cm-1": 68, "symmetry": "B1", "area_percent_of_strongest": 2, "kinetic_energy_and_motion": "K 45%, O 36%"}, {"frequency_cm-1": 77, "symmetry": "B2", "area_percent_of_strongest": "<1", "kinetic_energy_and_motion": "K 42%, O 39%, Ba 16%"}, {"frequency_cm-1": 78, "symmetry": "A1", "area_percent_of_strongest": "<1", "kinetic_energy_and_motion": "Ba 57%, K 31%"}, {"frequency_cm-1": 84, "symmetry": "B2", "area_percent_of_strongest": "<1", "kinetic_energy_and_motion": "Ba 50%, K 36%"}, {"frequency_cm-1": 85, "symmetry": "A2", "area_percent_of_strongest": 1, "kinetic_energy_and_motion": "O 75%, K 16%"}, {"frequency_cm-1": 91, "symmetry": "A1", "area_percent_of_strongest": "<1", "kinetic_energy_and_motion": "K 69%, O 24%"}, {"frequency_cm-1": 94, "symmetry": "A2", "area_percent_of_strongest": "<1", "kinetic_energy_and_motion": "K 54%, O 35%"}, {"frequency_cm-1": 97, "symmetry": "B1", "area_percent_of_strongest": "<1", "kinetic_energy_and_motion": "K 35%, Ba 33%, O 28%"}, {"frequency_cm-1": 101, "symmetry": "B2", "area_percent_of_strongest": "<1", "kinetic_energy_and_motion": "K 74%, O 21%"}, {"frequency_cm-1": 105, "symmetry": "A1", "area_percent_of_strongest": 4, "kinetic_energy_and_motion": "K 94%"}, {"frequency_cm-1": 106, "symmetry": "A2", "area_percent_of_strongest": "<1", "kinetic_energy_and_motion": "O 53%, Ba 21%"}, {"frequency_cm-1": 106, "symmetry": "B2", "area_percent_of_strongest": "<1", "kinetic_energy_and_motion": "K 87%"}, {"frequency_cm-1": 110, "symmetry": "A1", "area_percent_of_strongest": 2, "kinetic_energy_and_motion": "K 51%, O 36%"}, {"frequency_cm-1": 114, "symmetry": "B2", "area_percent_of_strongest": "<1", "kinetic_energy_and_motion": "K 63%, Ba 24%"}, {"frequency_cm-1": 117, "symmetry": "A2", "area_percent_of_strongest": "<1", "kinetic_energy_and_motion": "K 45%, O 25%, Ba 18%"}, {"frequency_cm-1": 120, "symmetry": "B1", "area_percent_of_strongest": "<1", "kinetic_energy_and_motion": "O 65%, Si 20%"}, {"frequency_cm-1": 121, "symmetry": "B1", "area_percent_of_strongest": "<1", "kinetic_energy_and_motion": "O 42%, K 37%"}, {"frequency_cm-1": 121, "symmetry": "B2", "area_percent_of_strongest": 1, "kinetic_energy_and_motion": "O 48%, K 44%"}, {"frequency_cm-1": 121, "symmetry": "A1", "area_percent_of_strongest": 2, "kinetic_energy_and_motion": "K 44%, Ba 38%"}, {"frequency_cm-1": 130, "symmetry": "B1", "area_percent_of_strongest": "<1", "kinetic_energy_and_motion": "K 89%"}, {"frequency_cm-1": 132, "symmetry": "A2", "area_percent_of_strongest": 2, "kinetic_energy_and_motion": "O 60%, K 18%"}, {"frequency_cm-1": 133, "symmetry": "A1", "area_percent_of_strongest": 2, "kinetic_energy_and_motion": "O 46%, Ba 37%"}, {"frequency_cm-1": 136, "symmetry": "B2", "area_percent_of_strongest": "<1", "kinetic_energy_and_motion": "O 41%, K 35%"}, {"frequency_cm-1": 139, "symmetry": "B2", "area_percent_of_strongest": "<1", "kinetic_energy_and_motion": "K 77%"}, {"frequency_cm-1": 140, "symmetry": "A1", "area_percent_of_strongest": 1, "kinetic_energy_and_motion": "K 88%"}, {"frequency_cm-1": 141, "symmetry": "A2", "area_percent_of_strongest": "<1", "kinetic_energy_and_motion": "K 91%"}, {"frequency_cm-1": 142, "symmetry": "B1", "area_percent_of_strongest": 2, "kinetic_energy_and_motion": "K 68%, O 23%"}, {"frequency_cm-1": 153, "symmetry": "B2", "area_percent_of_strongest": "<1", "kinetic_energy_and_motion": "K 52%, O 38%"}, {"frequency_cm-1": 158, "symmetry": "A2", "area_percent_of_strongest": 1, "kinetic_energy_and_motion": "K 81%"}, {"frequency_cm-1": 159, "symmetry": "B1", "area_percent_of_strongest": "<1", "kinetic_energy_and_motion": "K 62%, O 36%"}, {"frequency_cm-1": 163, "symmetry": "A1", "area_percent_of_strongest": 2, "kinetic_energy_and_motion": "O 56%, K 34%"}, {"frequency_cm-1": 166, "symmetry": "B2", "area_percent_of_strongest": "<1", "kinetic_energy_and_motion": "K 67%, O 21%"}, {"frequency_cm-1": 170, "symmetry": "B1", "area_percent_of_strongest": 2, "kinetic_energy_and_motion": "K 78%, O 18%"}, {"frequency_cm-1": 173, "symmetry": "A2", "area_percent_of_strongest": "<1", "kinetic_energy_and_motion": "K 54%, O 39%"}, {"frequency_cm-1": 173, "symmetry": "A1", "area_percent_of_strongest": "<1", "kinetic_energy_and_motion": "K 56%, O 29%"}, {"frequency_cm-1": 175, "symmetry": "B2", "area_percent_of_strongest": "<1", "kinetic_energy_and_motion": "O 60%, Si 17%"}, {"frequency_cm-1": 175, "symmetry": "B1", "area_percent_of_strongest": "<1", "kinetic_energy_and_motion": "K 64%, O 26%"}, {"frequency_cm-1": 182, "symmetry": "B2", "area_percent_of_strongest": "<1", "kinetic_energy_and_motion": "K 75%"}, {"frequency_cm-1": 188, "symmetry": "A1", "area_percent_of_strongest": 1, "kinetic_energy_and_motion": "K 51%, O 36%"}, {"frequency_cm-1": 193, "symmetry": "B2", "area_percent_of_strongest": "<1", "kinetic_energy_and_motion": "O 51%, K 33%"}, {"frequency_cm-1": 223, "symmetry": "A1", "area_percent_of_strongest": 1, "kinetic_energy_and_motion": "O 92%"}, {"frequency_cm-1": 237, "symmetry": "B1", "area_percent_of_strongest": "<1", "kinetic_energy_and_motion": "O 82%"}, {"frequency_cm-1": 243, "symmetry": "A2", "area_percent_of_strongest": 8, "kinetic_energy_and_motion": "O 80%, Si 15%"}, {"frequency_cm-1": 249, "symmetry": "B2", "area_percent_of_strongest": 1, "kinetic_energy_and_motion": "O 85%"}, {"frequency_cm-1": 264, "symmetry": "B2", "area_percent_of_strongest": 1, "kinetic_energy_and_motion": "O 75%, Si 22%"}, {"frequency_cm-1": 273, "symmetry": "A2", "area_percent_of_strongest": 4, "kinetic_energy_and_motion": "O 94%"}, {"frequency_cm-1": 277, "symmetry": "A1", "area_percent_of_strongest": 6, "kinetic_energy_and_motion": "O 81%, Si 15%"}, {"frequency_cm-1": 279, "symmetry": "B1", "area_percent_of_strongest": 3, "kinetic_energy_and_motion": "O 92%"}, {"frequency_cm-1": 298, "symmetry": "A2", "area_percent_of_strongest": "<1", "kinetic_energy_and_motion": "O 87%"}, {"frequency_cm-1": 315, "symmetry": "A1", "area_percent_of_strongest": 11, "kinetic_energy_and_motion": "O 87%"}, {"frequency_cm-1": 322, "symmetry": "B2", "area_percent_of_strongest": 2, "kinetic_energy_and_motion": "O 89%"}, {"frequency_cm-1": 329, "symmetry": "A1", "area_percent_of_strongest": 9, "kinetic_energy_and_motion": "O 89%"}, {"frequency_cm-1": 331, "symmetry": "A2", "area_percent_of_strongest": "<1", "kinetic_energy_and_motion": "O 94%"}, {"frequency_cm-1": 332, "symmetry": "B1", "area_percent_of_strongest": 4, "kinetic_energy_and_motion": "O 95%"}, {"frequency_cm-1": 361, "symmetry": "B1", "area_percent_of_strongest": 2, "kinetic_energy_and_motion": "O 96%"}, {"frequency_cm-1": 371, "symmetry": "B2", "area_percent_of_strongest": 2, "kinetic_energy_and_motion": "O 95%"}, {"frequency_cm-1": 372, "symmetry": "A2", "area_percent_of_strongest": 1, "kinetic_energy_and_motion": "O 95%"}, {"frequency_cm-1": 390, "symmetry": "A1", "area_percent_of_strongest": 10, "kinetic_energy_and_motion": "O 96%"}, {"frequency_cm-1": 424, "symmetry": "B1", "area_percent_of_strongest": 1, "kinetic_energy_and_motion": "O 57%, Si 42%"}, {"frequency_cm-1": 425, "symmetry": "B2", "area_percent_of_strongest": 1, "kinetic_energy_and_motion": "O 60%, Si 39%"}, {"frequency_cm-1": 432, "symmetry": "A1", "area_percent_of_strongest": 2, "kinetic_energy_and_motion": "O 64%, Si 36%"}, {"frequency_cm-1": 442, "symmetry": "B1", "area_percent_of_strongest": 2, "kinetic_energy_and_motion": "O 59%, Si 41%"}, {"frequency_cm-1": 459, "symmetry": "A1", "area_percent_of_strongest": 4, "kinetic_energy_and_motion": "O 70%, Si 29%"}, {"frequency_cm-1": 468, "symmetry": "A2", "area_percent_of_strongest": 1, "kinetic_energy_and_motion": "O 71%, Si 28%"}, {"frequency_cm-1": 472, "symmetry": "B2", "area_percent_of_strongest": "<1", "kinetic_energy_and_motion": "O 66%, Si 33%"}, {"frequency_cm-1": 477, "symmetry": "B1", "area_percent_of_strongest": "<1", "kinetic_energy_and_motion": "O 74%, Si 26%"}, {"frequency_cm-1": 479, "symmetry": "B2", "area_percent_of_strongest": "<1", "kinetic_energy_and_motion": "O 77%, Si 22%"}, {"frequency_cm-1": 482, "symmetry": "A2", "area_percent_of_strongest": 1, "kinetic_energy_and_motion": "O 68%, Si 31%"}, {"frequency_cm-1": 494, "symmetry": "B2", "area_percent_of_strongest": "<1", "kinetic_energy_and_motion": "O 74%, Si 25%"}, {"frequency_cm-1": 510, "symmetry": "A1", "area_percent_of_strongest": "<1", "kinetic_energy_and_motion": "O 77%, Si 22%"}, {"frequency_cm-1": 559, "symmetry": "A1", "area_percent_of_strongest": 40, "kinetic_energy_and_motion": "O 50%, Si 50%"}, {"frequency_cm-1": 586, "symmetry": "A2", "area_percent_of_strongest": "<1", "kinetic_energy_and_motion": "Si 58%, O 42%"}, {"frequency_cm-1": 586, "symmetry": "B2", "area_percent_of_strongest": "<1", "kinetic_energy_and_motion": "Si 57%, O 43%"}, {"frequency_cm-1": 643, "symmetry": "B1", "area_percent_of_strongest": "<1", "kinetic_energy_and_motion": "Si 75%, O 24%"}, {"frequency_cm-1": 656, "symmetry": "A1", "area_percent_of_strongest": 1, "kinetic_energy_and_motion": "Si 73%, O 27%"}, {"frequency_cm-1": 686, "symmetry": "A2", "area_percent_of_strongest": "<1", "kinetic_energy_and_motion": "Si 85%"}, {"frequency_cm-1": 893, "symmetry": "B2", "area_percent_of_strongest": "<1", "kinetic_energy_and_motion": "O 80%, Si 20%; stretches Si–O"}, {"frequency_cm-1": 900, "symmetry": "B1", "area_percent_of_strongest": "<1", "kinetic_energy_and_motion": "O 72%, Si 28%; stretches Si–O"}, {"frequency_cm-1": 905, "symmetry": "A1", "area_percent_of_strongest": 3, "kinetic_energy_and_motion": "O 70%, Si 30%; stretches Si–O"}, {"frequency_cm-1": 917, "symmetry": "A2", "area_percent_of_strongest": 1, "kinetic_energy_and_motion": "O 67%, Si 33%; stretches Si–O"}, {"frequency_cm-1": 924, "symmetry": "B1", "area_percent_of_strongest": "<1", "kinetic_energy_and_motion": "O 83%, Si 17%; stretches Si–O"}, {"frequency_cm-1": 926, "symmetry": "B2", "area_percent_of_strongest": 1, "kinetic_energy_and_motion": "O 67%, Si 33%; stretches Si–O"}, {"frequency_cm-1": 964, "symmetry": "A1", "area_percent_of_strongest": 100, "kinetic_energy_and_motion": "O 68%, Si 32%; stretches Si–O"}, {"frequency_cm-1": 989, "symmetry": "B2", "area_percent_of_strongest": "<1", "kinetic_energy_and_motion": "O 81%, Si 19%; stretches Si–O"}, {"frequency_cm-1": 998, "symmetry": "A2", "area_percent_of_strongest": "<1", "kinetic_energy_and_motion": "O 82%, Si 17%; stretches Si–O"}, {"frequency_cm-1": 1014, "symmetry": "B1", "area_percent_of_strongest": "<1", "kinetic_energy_and_motion": "O 58%, Si 42%; stretches Si–O"}, {"frequency_cm-1": 1018, "symmetry": "A2", "area_percent_of_strongest": 9, "kinetic_energy_and_motion": "O 53%, Si 47%; stretches Si–O"}, {"frequency_cm-1": 1019, "symmetry": "A1", "area_percent_of_strongest": "<1", "kinetic_energy_and_motion": "O 60%, Si 40%; stretches Si–O"}, {"frequency_cm-1": 1020, "symmetry": "B1", "area_percent_of_strongest": "<1", "kinetic_energy_and_motion": "O 82%, Si 18%; stretches Si–O"}, {"frequency_cm-1": 1022, "symmetry": "A1", "area_percent_of_strongest": 2, "kinetic_energy_and_motion": "O 80%, Si 20%; stretches Si–O"}, {"frequency_cm-1": 1029, "symmetry": "B2", "area_percent_of_strongest": 3, "kinetic_energy_and_motion": "O 58%, Si 42%; stretches Si–O"}, {"frequency_cm-1": 1031, "symmetry": "B2", "area_percent_of_strongest": 1, "kinetic_energy_and_motion": "O 79%, Si 21%; stretches Si–O"}, {"frequency_cm-1": 1034, "symmetry": "A1", "area_percent_of_strongest": 13, "kinetic_energy_and_motion": "O 54%, Si 46%; stretches Si–O"}, {"frequency_cm-1": 1069, "symmetry": "B2", "area_percent_of_strongest": "<1", "kinetic_energy_and_motion": "O 59%, Si 41%; stretches Si–O"}], "optical_modes_by_where_symmetry_allows_them": {"Raman": "21A2", "Raman and infrared": "26A1 + 23B1 + 29B2"}, "mean_electronic_permittivity": 2.57}, "ground_state": {"method": "r²SCAN", "program": "dft", "energy_above_hull_meV_per_atom": 0, "magnetic_order": "none"}, "notes_on_the_results": {"notes": ["Its lines under 50 cm⁻¹ aren't counted among the strongest, in the shares or in the efficiencies. They lie close to the laser's own line, and their areas go nearly as the inverse square of an unsure frequency. As calculated, and in percent of the strongest line above 50 cm⁻¹, those areas are 109 at 15 and under 1 at 41 cm⁻¹.", "In the vibration at 964 cm⁻¹, with the largest move of an atom taken as 0.1 Å, the first-order changes of length include −0.04 to +0.15 Å for Si–O (1.59 to 1.67 Å long, and changing most at 1.61), −0.06 to +0.01 Å for Ba–O (2.54 to 2.90 Å long, and changing most at 2.68) and −0.10 to 0.00 Å for K–O (2.63 to 3.12 Å long, and changing most at 2.75).", "For the three strongest lines above 50 cm⁻¹, the sites with at least 15% of the kinetic energy are: O5 (22%), O4 (21%), Si2 (21%) and O2 (19%) in the A1 line at 964 cm⁻¹; Si2 (34%) and Si1 (16%) in the A1 line at 559 cm⁻¹; Ba (18%), O6 (17%) and K3 (16%) in the A1 line at 55 cm⁻¹. An element's sites are numbered in the structure's order.", "The lowest frequency is too near zero to tell whether the crystal would distort, since for such a vibration a real one under 20 cm⁻¹ can't be told from an imaginary one.", "Polar modes are given at their transverse frequencies, with only the Raman area that is scattered within about 15 cm⁻¹ of those. Their longitudinal and oblique waves scatter at other frequencies, up to 1082 cm⁻¹, and are left out of the lines, the total and the shares."]}, "run_times": {"this_property": ["r²SCAN DFPT Γ-point phonons, permittivity and Born charges with their ground state (34 atoms, 18 k-points, further k-points of its own for the field's response): 1.9 min on 16 vCPUs (AMD EPYC).", "r²SCAN DFPT Raman tensors and χ⁽²⁾ with their ground state (34 atoms, 18 k-points, further k-points of its own for the field's response): 2.1 min on 16 vCPUs (Intel Xeon).", "Together these used 64 vCPU-minutes."]}}